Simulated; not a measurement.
{"formula": "K3ErSb2O6", "space_group": "P-3m1", "property": "band gap", "method": {"name": "HSE06, without phonons or spin–orbit coupling, but for the values that name the coupling", "program": "our DFT code", "known_error": "In our tests on six semiconductors with 4f electrons in the core, HSE06's gap was narrower than the measured one, mostly an edge of absorption, by 0.35 eV on average and by up to 0.6."}, "notes": ["Real 4f levels can lie within the gap, and absorb light below it.", "The remaining notes are on the crystal's structure and ground state.", "Er is calculated as trivalent, with its 4f electrons held in the core, so their moment and levels are left out. Its PAW file is pslibrary's, regenerated with an added f projector that was set by agreement with VASP.", "The ground state's values with spin–orbit coupling are our DFT code's without it, plus the changes that VASP finds in r²SCAN, since our DFT code can't add it with our PAW files that hold 4f electrons in the core."], "values": {"band_gap_eV": 3.79, "gap_type": "indirect", "valence_top_at": "Γ", "conduction_bottom_at": "K", "least_direct_gap_eV": 4.28, "least_direct_gap_at": "Γ", "band_gap_with_spin_orbit_eV": 3.78, "least_direct_gap_with_spin_orbit_eV": 4.2}, "structure": {"cell": {"a": 6.013, "c": 7.076}, "sites": [["K", "1a", 0, 0, 0], ["K", "2d", "1/3", "2/3", 0.3541], ["Er", "1b", 0, 0, 0.5], ["Sb", "2d", "1/3", "2/3", 0.8217], ["O", "6i", 0.1717, 0.8283, 0.6881]], "relaxed_in": "r²SCAN", "starting_structure": "a calculated one from the Alexandria database"}, "ground_state": {"method": "r²SCAN", "program": "our DFT code", "energy_above_hull_meV_per_atom": 0, "band_gap_eV": 3.15, "band_gap_with_spin_orbit_eV": 3.14, "magnetic_order_without_4f_moments": "none"}, "notes_on_the_results": {"notes": ["The gap with spin–orbit coupling is HSE06's, less the 0.01 eV that the coupling takes from the gap in VASP's r²SCAN on this structure. That is only an estimate. The least direct gap with it is estimated in the same way. The coupling can't be added in our DFT code, since our PAW files with 4f electrons in the core are only scalar-relativistic."]}, "run_times": {"this_property": ["Our DFT code, HSE06 single point with band energies (12 atoms, 3×3×3 k-mesh, bands at 4 k-points): 84 s on 16 vCPUs (Intel Xeon)."]}}